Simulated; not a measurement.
{"formula": "NaRuBr6", "space_group": "P4_2/m", "property": "magnetic ground state among collinear orders", "method": {"name": "r²SCAN+rVV10", "program": "dft", "known_error": "On insulators without a U in our tests, it told rightly whether a magnet has a net moment or is an antiferromagnet in 124 of 135, missed measured ordered moments by 0.4 μB on average, and gave an order to 9 of 22 that really have none. Its competing phases and elements may have used any of our builds. Put on one zero, their energies agreed within 0.13 meV per atom in nine of ten, but about one magnetic run in fifty ended in another state."}, "notes": ["The moments are spins alone, and a site's is that within a sphere whose radius is about 0.4 of its atom's shortest bond. That holds only a third to three quarters of a 4d or 5d ion's spin.", "A label such as Br1 counts that element's sites, in the structure's order.", "Without a U, the gap in r²SCAN+rVV10 of a compound with moments on an open d shell can be several times too narrow."], "caution": "Some of these results are doubtful; see the notes after them.", "structure": {"cell": {"a": 6.399, "c": 11.134}, "sites": [["Na", "2e", 0, 0, 0.25], ["Ru", "2c", 0, 0.5, 0], ["Br", "4j", 0.2184, 0.1826, 0], ["Br", "8k", 0.2323, 0.6492, 0.1556]], "relaxed_in": "r²SCAN+rVV10", "starting_structure": "a calculated one, made by putting other elements into a structure from the Materials Project or the Crystallography Open Database and relaxing it with the learned potential PET-OMat"}, "values": {"magnetic_order": "antiferromagnetic", "kind_of_order_is_decided_in_this_method": true, "net_moment_μB_per_formula_unit": 0.0, "site_moments_μB": {"Ru": [1.82, -1.82], "Br1": [0.08, -0.08], "Br2": [0.06, -0.06]}, "list_of_orders": [{"order": "the ground state's order (spins opposed in all of the Ru–Ru pairs at 6.40 Å and half at 7.17 Å)", "energy_meV_per_magnetic_atom": -20}, {"order": "spins opposed in half of the Ru–Ru pairs at 6.40 Å and half at 7.17 Å", "energy_meV_per_magnetic_atom": -13.5}, {"order": "parallel spins", "energy_meV_per_magnetic_atom": 0}, {"order": "spins opposed in none of the Ru–Ru pairs at 6.40 Å and half at 7.17 Å", "energy_meV_per_magnetic_atom": 3.2}]}, "ground_state": {"method": "r²SCAN+rVV10", "program": "dft", "energy_above_hull_meV_per_atom": 23}, "notes_on_the_results": {"notes": ["By their coarse meshes of k-points, the list's energies can be several meV off.", "Spins are opposed in all of the Ru–Ru pairs at 6.40 Å and in half at 7.17 Å. The spins form alternating (110) layers, 4.5 Å apart. With its spins parallel, the net moment is 3.00 μB per formula unit, which counts the spin outside the spheres too.", "This is the lowest state found from seven collinear starts. The list's distances and energies, per Ru, are from rougher runs with fewer k-points, on the structure relaxed from parallel spins. With the full k-points, and relaxed only where that promised a gain, this state lies 20 meV per Ru below parallel spins. Relaxing this order promised next to no gain, so its structure is the one to which the parallel start relaxed. The list leaves out further states, from −6.6 up.", "The ground state leaves out spin–orbit coupling, which is strong on Ru, and can change or remove the moments, and with them the order and any gap."]}}